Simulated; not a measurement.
{"material": "InP₀.₁₂₅Sb₀.₈₇₅/Cd₀.₈₇₅Mg₀.₁₂₅S₀.₁₈₇₅Te₀.₈₁₂₅ on InP₀.₁₂₅Sb₀.₈₇₅(110)", "family": "junctions between semiconductors of different families", "design": {"substrate": "InP0.125Sb0.875", "face": "110", "first": "InP0.125Sb0.875", "second": "Cd0.875Mg0.125S0.1875Te0.8125"}, "junction": "InP₀.₁₂₅Sb₀.₈₇₅/Cd₀.₈₇₅Mg₀.₁₂₅S₀.₁₈₇₅Te₀.₈₁₂₅ on InP₀.₁₂₅Sb₀.₈₇₅(110)", "substrate": "InP0.125Sb0.875", "face": "110", "method": "VASP. Each layer is strained to the substrate's lattice and relaxed in r²SCAN+rVV10. Its band edges are HSE06's, plus the shift that spin–orbit coupling gives the valence edge in r²SCAN. A superlattice of the two, relaxed in r²SCAN, lines them up. An alloy's conduction edge is the centre of its lowest unfolded valley. Its valence edge comes from the centre of its cell's three top levels, split again by the standard three-band formula, with its parents' calculated splitting under this strain and the cell's own strength of spin–orbit coupling.", "check_against_measurements": {"summary": "Against 14 measured junctions between families, the barrier for holes missed by 0.38 eV on average and by up to 0.75. Ten have germanium or its tin alloy as one side, six of them from one laboratory, and all ten steps came out too large in size. Only two join a III–V to a II–VI, and both came out about 0.2 eV too small. The other two, with silicon and copper chloride, came out 0.6 eV too small, and silicon-rich layers were left out of these rules after that was seen. Ten were measured on (001), where the offset depends on the interface's make-up, and all were calculated on (110). Barriers for electrons missed by 0.34 on average, their changes were no better than predicting none, and the gaps weren't scored.", "properties": {"barrier for holes": {"bar": "missed, with values 0.38 eV off on average against a bar of 0.34, though its error in a change is 0.17 where predicting no change has 0.49", "least_change_taken_as_resolved": "0.65 eV"}}, "failed": {"barrier for electrons": "an error in a change of 0.34 eV, against a bar of 0.17 and 0.33 for predicting no change"}}, "limits": "The atoms are at rest and the interfaces abrupt. Each layer is taken as coherent and uniform, whether or not it could be grown so. This method's gaps are mostly too small, by up to about 0.3 eV in cubic III–V compounds, 0.5 in cubic II–VI ones and 0.9 in ZnO, so it can close a narrow gap that is really open. Real interfaces between families mix and dope each other, which is left out. Against the centre of the top levels in cells of 256 atoms, in r²SCAN without spin–orbit coupling, an alloy's valence edge was mostly within 0.04 eV, but up to 0.12 too low in alloys of very unlike anions, whose highest, partly localised level lay up to 0.18 above it. The small cell also mixes the valleys, so the conduction edge can lie 0.3 eV above the cell's lowest level, and is then uncertain by about 0.1.", "definition": "A barrier is the step in energy that a carrier meets in passing from the first layer into the second, as the mean of the superlattice's two interfaces. For electrons it is the second layer's conduction edge less the first's, and for holes the first layer's valence edge less the second's.", "barriers_eV": {"HSE06": {"electrons": 0.387, "holes": 0.838}, "HSE06 with spin–orbit coupling": {"electrons": 0.387, "holes": 0.847}}, "alignment_as_calculated": "of type I, with both carriers in the first layer, though its smaller barrier is near enough to zero for the method's error to change the type", "first_layer": {"material": "InP0.125Sb0.875", "cell": "one special quasirandom structure of 32 atoms", "unstrained_a_by_Vegards_law_A": 6.447, "mean_strain_in_plane_percent": 0.0, "strain_along_growth_axis_percent": -0.02, "mean_tensile_stress_in_plane_GPa": 0.0, "mean_bond_lengths_A": {"In–P": 2.615, "In–Sb": 2.819}, "band_gap_eV": {"HSE06": 0.281, "HSE06 with spin–orbit coupling": 0.072}, "HSE06_valleys_above_conduction_edge_eV": {"Γ": [0.0], "L": [0.8, 0.82, 0.83, 0.8], "Δ": [1.47, 1.47, 1.43], "X": [1.55, 1.55, 1.48]}, "splitting_of_top_two_valence_bands_from_its_parents_under_this_strain_eV": 0.0, "small_cells_own_highest_level_above_the_valence_edge_eV": 0.019, "structure_before_relaxing": {"cell_A": [[9.117, 0.0, 0.0], [0.0, 12.894, 0.0], [0.0, 0.0, 9.117]], "symbols": ["In", "P", "In", "Sb", "In", "Sb", "In", "P", "In", "Sb", "In", "Sb", "In", "Sb", "In", "Sb", "In", "Sb", "In", "Sb", "In", "Sb", "In", "Sb", "In", "Sb", "In", "Sb", "In", "Sb", "In", "Sb"], "positions_A": [[0.0, 0.0, 1.14], [0.0, 1.612, 3.419], [2.279, 3.224, 3.419], [2.279, 4.835, 1.14], [0.0, 0.0, 5.698], [0.0, 1.612, 7.978], [2.279, 3.224, 7.978], [2.279, 4.835, 5.698], [0.0, 6.447, 1.14], [0.0, 8.059, 3.419], [2.279, 9.67, 3.419], [2.279, 11.282, 1.14], [0.0, 6.447, 5.698], [0.0, 8.059, 7.978], [2.279, 9.67, 7.978], [2.279, 11.282, 5.698], [4.559, 0.0, 1.14], [4.559, 1.612, 3.419], [6.838, 3.224, 3.419], [6.838, 4.835, 1.14], [4.559, 0.0, 5.698], [4.559, 1.612, 7.978], [6.838, 3.224, 7.978], [6.838, 4.835, 5.698], [4.559, 6.447, 1.14], [4.559, 8.059, 3.419], [6.838, 9.67, 3.419], [6.838, 11.282, 1.14], [4.559, 6.447, 5.698], [4.559, 8.059, 7.978], [6.838, 9.67, 7.978], [6.838, 11.282, 5.698]]}, "structure_after_relaxing": {"cell_A": [[9.117, 0.0, 0.0], [0.0, 12.894, 0.0], [0.0, 0.0, 9.116]], "symbols": ["In", "P", "In", "Sb", "In", "Sb", "In", "P", "In", "Sb", "In", "Sb", "In", "Sb", "In", "Sb", "In", "Sb", "In", "Sb", "In", "Sb", "In", "Sb", "In", "Sb", "In", "Sb", "In", "Sb", "In", "Sb"], "positions_A": [[0.023, 0.164, 1.294], [0.035, 1.662, 3.449], [2.15, 3.224, 3.548], [2.256, 4.781, 1.155], [0.003, 0.133, 5.556], [0.027, 1.638, 7.96], [2.264, 3.341, 7.825], [2.249, 4.786, 5.662], [0.007, 6.444, 1.136], [0.022, 8.016, 3.449], [2.279, 9.67, 3.419], [2.25, 11.328, 1.165], [0.141, 6.314, 5.694], [0.022, 8.018, 7.941], [2.258, 9.706, 7.978], [2.249, 11.325, 5.675], [4.543, 0.04, 1.149], [4.543, 1.666, 3.442], [6.989, 3.105, 3.433], [6.861, 4.794, 1.173], [4.562, 0.002, 5.69], [4.525, 1.654, 7.954], [6.842, 3.223, 7.972], [6.854, 4.808, 5.671], [4.549, 6.407, 1.155], [4.534, 8.013, 3.448], [6.836, 9.634, 3.44], [6.87, 11.325, 1.165], [4.404, 6.283, 5.674], [4.533, 8.017, 7.944], [6.857, 9.671, 7.957], [6.873, 11.323, 5.675]]}}, "second_layer": {"material": "Cd0.875Mg0.125S0.1875Te0.8125", "cell": "one special quasirandom structure of 32 atoms", "unstrained_a_by_Vegards_law_A": 6.39, "mean_strain_in_plane_percent": 0.89, "strain_along_growth_axis_percent": -0.92, "mean_tensile_stress_in_plane_GPa": 0.7, "mean_bond_lengths_A": {"Cd–S": 2.595, "Cd–Te": 2.829, "Mg–S": 2.486, "Mg–Te": 2.795}, "band_gap_eV": {"HSE06": 1.506, "HSE06 with spin–orbit coupling": 1.307}, "HSE06_valleys_above_conduction_edge_eV": {"Γ": [0.0], "L": [1.24, 1.21, 1.31, 1.31], "X": [1.79, 1.8, 1.72], "Δ": [1.87, 1.87, 1.83]}, "splitting_of_top_two_valence_bands_from_its_parents_under_this_strain_eV": 0.058, "small_cells_own_highest_level_above_the_valence_edge_eV": 0.024, "structure_before_relaxing": {"cell_A": [[9.117, 0.0, 0.0], [0.0, 12.894, 0.0], [0.0, 0.0, 8.989]], "symbols": ["Cd", "S", "Cd", "S", "Cd", "Te", "Cd", "Te", "Cd", "S", "Cd", "Te", "Cd", "Te", "Mg", "Te", "Cd", "Te", "Cd", "Te", "Cd", "Te", "Cd", "Te", "Mg", "Te", "Cd", "Te", "Cd", "Te", "Cd", "Te"], "positions_A": [[0.0, 0.0, 1.124], [0.0, 1.612, 3.371], [2.279, 3.224, 3.371], [2.279, 4.835, 1.124], [0.0, 0.0, 5.618], [0.0, 1.612, 7.865], [2.279, 3.224, 7.865], [2.279, 4.835, 5.618], [0.0, 6.447, 1.124], [0.0, 8.059, 3.371], [2.279, 9.67, 3.371], [2.279, 11.282, 1.124], [0.0, 6.447, 5.618], [0.0, 8.059, 7.865], [2.279, 9.67, 7.865], [2.279, 11.282, 5.618], [4.559, 0.0, 1.124], [4.559, 1.612, 3.371], [6.838, 3.224, 3.371], [6.838, 4.835, 1.124], [4.559, 0.0, 5.618], [4.559, 1.612, 7.865], [6.838, 3.224, 7.865], [6.838, 4.835, 5.618], [4.559, 6.447, 1.124], [4.559, 8.059, 3.371], [6.838, 9.67, 3.371], [6.838, 11.282, 1.124], [4.559, 6.447, 5.618], [4.559, 8.059, 7.865], [6.838, 9.67, 7.865], [6.838, 11.282, 5.618]]}, "structure_after_relaxing": {"cell_A": [[9.117, 0.0, 0.0], [0.0, 12.894, 0.0], [0.0, 0.0, 8.954]], "symbols": ["Cd", "S", "Cd", "S", "Cd", "Te", "Cd", "Te", "Cd", "S", "Cd", "Te", "Cd", "Te", "Mg", "Te", "Cd", "Te", "Cd", "Te", "Cd", "Te", "Cd", "Te", "Mg", "Te", "Cd", "Te", "Cd", "Te", "Cd", "Te"], "positions_A": [[0.007, 0.127, 1.269], [0.047, 1.674, 3.33], [2.136, 3.225, 3.223], [2.245, 4.868, 1.19], [0.017, 0.161, 5.438], [0.033, 1.667, 7.855], [2.252, 3.401, 8.003], [2.227, 4.839, 5.554], [0.143, 6.43, 1.254], [0.032, 8.016, 3.314], [2.137, 9.518, 3.352], [2.218, 11.269, 1.138], [0.011, 6.578, 5.445], [0.055, 8.037, 7.864], [2.282, 9.68, 7.823], [2.218, 11.276, 5.56], [4.549, -0.055, 1.144], [4.537, 1.691, 3.336], [7.009, 3.09, 3.334], [6.853, 4.91, 1.188], [4.542, -0.02, 5.57], [4.522, 1.674, 7.856], [6.854, 3.274, 7.864], [6.898, 4.852, 5.541], [4.335, 6.216, 1.15], [4.54, 8.012, 3.273], [6.998, 9.467, 3.334], [6.895, 11.291, 1.179], [4.558, 6.42, 5.575], [4.518, 8.003, 7.915], [6.85, 9.644, 7.852], [6.893, 11.282, 5.536]]}}, "superlattice_before_relaxing": {"cell_A": [[9.117, 0.0, 0.0], [0.0, 12.894, 0.0], [0.0, 0.0, 36.139]], "symbols": ["In", "P", "In", "Sb", "In", "Sb", "In", "P", "In", "Sb", "In", "Sb", "In", "Sb", "In", "Sb", "In", "Sb", "In", "Sb", "In", "Sb", "In", "Sb", "In", "Sb", "In", "Sb", "In", "Sb", "In", "Sb", "In", "P", "In", "Sb", "In", "Sb", "In", "P", "In", "Sb", "In", "Sb", "In", "Sb", "In", "Sb", "In", "Sb", "In", "Sb", "In", "Sb", "In", "Sb", "In", "Sb", "In", "Sb", "In", "Sb", "In", "Sb", "Cd", "S", "Cd", "S", "Cd", "Te", "Cd", "Te", "Cd", "S", "Cd", "Te", "Cd", "Te", "Mg", "Te", "Cd", "Te", "Cd", "Te", "Cd", "Te", "Cd", "Te", "Mg", "Te", "Cd", "Te", "Cd", "Te", "Cd", "Te", "Cd", "S", "Cd", "S", "Cd", "Te", "Cd", "Te", "Cd", "S", "Cd", "Te", "Cd", "Te", "Mg", "Te", "Cd", "Te", "Cd", "Te", "Cd", "Te", "Cd", "Te", "Mg", "Te", "Cd", "Te", "Cd", "Te", "Cd", "Te"], "positions_A": [[0.023, 0.164, 1.294], [0.035, 1.662, 3.449], [2.15, 3.224, 3.548], [2.256, 4.781, 1.155], [0.003, 0.133, 5.556], [0.027, 1.638, 7.96], [2.264, 3.341, 7.825], [2.249, 4.786, 5.662], [0.007, 6.444, 1.136], [0.022, 8.016, 3.449], [2.279, 9.67, 3.419], [2.25, 11.328, 1.165], [0.141, 6.314, 5.694], [0.022, 8.018, 7.941], [2.258, 9.706, 7.978], [2.249, 11.325, 5.675], [4.543, 0.04, 1.149], [4.543, 1.666, 3.442], [6.989, 3.105, 3.433], [6.861, 4.794, 1.173], [4.562, 0.002, 5.69], [4.525, 1.654, 7.954], [6.842, 3.223, 7.972], [6.854, 4.808, 5.671], [4.549, 6.407, 1.155], [4.534, 8.013, 3.448], [6.836, 9.634, 3.44], [6.87, 11.325, 1.165], [4.404, 6.283, 5.674], [4.533, 8.017, 7.944], [6.857, 9.671, 7.957], [6.873, 11.323, 5.675], [0.023, 0.164, 10.41], [0.035, 1.662, 12.564], [2.15, 3.224, 12.664], [2.256, 4.781, 10.271], [0.003, 0.133, 14.671], [0.027, 1.638, 17.076], [2.264, 3.341, 16.941], [2.249, 4.786, 14.778], [0.007, 6.444, 10.252], [0.022, 8.016, 12.564], [2.279, 9.67, 12.534], [2.25, 11.328, 10.28], [0.141, 6.314, 14.81], [0.022, 8.018, 17.057], [2.258, 9.706, 17.093], [2.249, 11.325, 14.791], [4.543, 0.04, 10.264], [4.543, 1.666, 12.558], [6.989, 3.105, 12.549], [6.861, 4.794, 10.289], [4.562, 0.002, 14.806], [4.525, 1.654, 17.069], [6.842, 3.223, 17.087], [6.854, 4.808, 14.786], [4.549, 6.407, 10.271], [4.534, 8.013, 12.563], [6.836, 9.634, 12.555], [6.87, 11.325, 10.281], [4.404, 6.283, 14.79], [4.533, 8.017, 17.06], [6.857, 9.671, 17.073], [6.873, 11.323, 14.79], [0.007, 0.127, 19.5], [0.047, 1.674, 21.561], [2.136, 3.225, 21.454], [2.245, 4.868, 19.421], [0.017, 0.161, 23.669], [0.033, 1.667, 26.086], [2.252, 3.401, 26.234], [2.227, 4.839, 23.785], [0.143, 6.43, 19.485], [0.032, 8.016, 21.545], [2.137, 9.518, 21.583], [2.218, 11.269, 19.369], [0.011, 6.578, 23.676], [0.055, 8.037, 26.095], [2.282, 9.68, 26.054], [2.218, 11.276, 23.791], [4.549, 12.839, 19.375], [4.537, 1.691, 21.567], [7.009, 3.09, 21.565], [6.853, 4.91, 19.419], [4.542, 12.874, 23.801], [4.522, 1.674, 26.087], [6.854, 3.274, 26.095], [6.898, 4.852, 23.772], [4.335, 6.216, 19.381], [4.54, 8.012, 21.504], [6.998, 9.467, 21.565], [6.895, 11.291, 19.41], [4.558, 6.42, 23.806], [4.518, 8.003, 26.146], [6.85, 9.644, 26.083], [6.893, 11.282, 23.767], [0.007, 0.127, 28.454], [0.047, 1.674, 30.515], [2.136, 3.225, 30.408], [2.245, 4.868, 28.375], [0.017, 0.161, 32.623], [0.033, 1.667, 35.04], [2.252, 3.401, 35.187], [2.227, 4.839, 32.738], [0.143, 6.43, 28.439], [0.032, 8.016, 30.499], [2.137, 9.518, 30.537], [2.218, 11.269, 28.323], [0.011, 6.578, 32.63], [0.055, 8.037, 35.049], [2.282, 9.68, 35.008], [2.218, 11.276, 32.744], [4.549, 12.839, 28.329], [4.537, 1.691, 30.521], [7.009, 3.09, 30.519], [6.853, 4.91, 28.373], [4.542, 12.874, 32.755], [4.522, 1.674, 35.041], [6.854, 3.274, 35.049], [6.898, 4.852, 32.726], [4.335, 6.216, 28.335], [4.54, 8.012, 30.458], [6.998, 9.467, 30.519], [6.895, 11.291, 28.364], [4.558, 6.42, 32.76], [4.518, 8.003, 35.1], [6.85, 9.644, 35.037], [6.893, 11.282, 32.721]]}, "superlattice_after_relaxing": {"cell_A": [[9.117, 0.0, 0.0], [0.0, 12.894, 0.0], [0.0, 0.0, 36.139]], "symbols": ["In", "P", "In", "Sb", "In", "Sb", "In", "P", "In", "Sb", "In", "Sb", "In", "Sb", "In", "Sb", "In", "Sb", "In", "Sb", "In", "Sb", "In", "Sb", "In", "Sb", "In", "Sb", "In", "Sb", "In", "Sb", "In", "P", "In", "Sb", "In", "Sb", "In", "P", "In", "Sb", "In", "Sb", "In", "Sb", "In", "Sb", "In", "Sb", "In", "Sb", "In", "Sb", "In", "Sb", "In", "Sb", "In", "Sb", "In", "Sb", "In", "Sb", "Cd", "S", "Cd", "S", "Cd", "Te", "Cd", "Te", "Cd", "S", "Cd", "Te", "Cd", "Te", "Mg", "Te", "Cd", "Te", "Cd", "Te", "Cd", "Te", "Cd", "Te", "Mg", "Te", "Cd", "Te", "Cd", "Te", "Cd", "Te", "Cd", "S", "Cd", "S", "Cd", "Te", "Cd", "Te", "Cd", "S", "Cd", "Te", "Cd", "Te", "Mg", "Te", "Cd", "Te", "Cd", "Te", "Cd", "Te", "Cd", "Te", "Mg", "Te", "Cd", "Te", "Cd", "Te", "Cd", "Te"], "positions_A": [[0.033, 0.166, 1.471], [0.04, 1.782, 3.512], [2.148, 3.36, 3.619], [2.257, 4.813, 1.188], [0.004, 0.231, 5.605], [0.025, 1.746, 8.001], [2.264, 3.447, 7.893], [2.248, 4.898, 5.736], [0.007, 6.462, 1.186], [0.037, 8.119, 3.447], [2.279, 9.809, 3.407], [2.237, 11.369, 1.095], [0.143, 6.428, 5.711], [0.024, 8.12, 7.972], [2.259, 9.807, 8.002], [2.252, 11.422, 5.696], [4.523, 0.056, 1.284], [4.539, 1.799, 3.478], [6.994, 3.234, 3.462], [6.864, 4.83, 1.147], [4.562, 0.107, 5.711], [4.527, 1.758, 7.981], [6.843, 3.333, 8.003], [6.853, 4.923, 5.706], [4.556, 6.413, 1.267], [4.521, 8.122, 3.48], [6.839, 9.722, 3.496], [6.868, 11.411, 1.245], [4.399, 6.394, 5.709], [4.535, 8.12, 7.98], [6.859, 9.771, 8.01], [6.872, 11.418, 5.727], [0.022, 0.267, 10.441], [0.033, 1.751, 12.596], [2.156, 3.308, 12.723], [2.254, 4.888, 10.34], [0.004, 0.248, 14.72], [0.042, 1.753, 17.111], [2.265, 3.459, 16.995], [2.257, 4.893, 14.826], [0.008, 6.56, 10.298], [0.017, 8.133, 12.615], [2.281, 9.782, 12.558], [2.248, 11.433, 10.3], [0.147, 6.412, 14.854], [0.063, 8.007, 17.162], [2.288, 9.681, 16.986], [2.262, 11.448, 14.813], [4.544, 0.139, 10.287], [4.552, 1.757, 12.584], [6.993, 3.207, 12.58], [6.866, 4.899, 10.322], [4.562, 0.154, 14.874], [4.504, 1.748, 17.181], [6.835, 3.278, 17.036], [6.842, 4.933, 14.794], [4.552, 6.509, 10.305], [4.539, 8.132, 12.583], [6.835, 9.767, 12.615], [6.871, 11.429, 10.325], [4.391, 6.417, 14.812], [4.493, 7.947, 17.183], [6.83, 9.542, 16.995], [6.862, 11.424, 14.882], [0.018, 0.114, 19.364], [0.044, 1.566, 21.522], [2.138, 3.108, 21.356], [2.24, 4.767, 19.303], [0.017, 0.067, 23.636], [0.033, 1.572, 26.052], [2.256, 3.304, 26.158], [2.229, 4.731, 23.698], [0.167, 6.417, 19.44], [0.022, 7.925, 21.559], [2.13, 9.405, 21.576], [2.226, 11.212, 19.391], [0.012, 6.469, 23.672], [0.058, 7.95, 26.068], [2.283, 9.587, 26.029], [2.217, 11.179, 23.769], [4.556, 12.814, 19.29], [4.541, 1.583, 21.559], [7.01, 2.981, 21.531], [6.854, 4.852, 19.41], [4.537, 12.776, 23.793], [4.523, 1.576, 26.069], [6.852, 3.176, 26.055], [6.892, 4.755, 23.733], [4.314, 6.139, 19.365], [4.541, 7.92, 21.487], [6.999, 9.386, 21.516], [6.9, 11.204, 19.338], [4.552, 6.324, 23.787], [4.513, 7.911, 26.122], [6.848, 9.55, 26.032], [6.89, 11.191, 23.72], [0.004, 0.034, 28.424], [0.048, 1.589, 30.484], [2.138, 3.15, 30.343], [2.254, 4.773, 28.3], [0.007, 0.044, 32.573], [-0.011, 1.511, 35.032], [2.259, 3.189, 35.071], [2.219, 4.744, 32.685], [0.144, 6.321, 28.388], [0.034, 7.903, 30.447], [2.137, 9.406, 30.486], [2.217, 11.175, 28.29], [-0.001, 6.481, 32.588], [0.007, 8.058, 34.954], [2.272, 9.66, 35.023], [2.21, 11.16, 32.695], [4.548, 12.748, 28.313], [4.529, 1.599, 30.504], [7.002, 2.999, 30.479], [6.844, 4.814, 28.331], [4.551, 12.714, 32.686], [4.565, 1.527, 34.966], [6.853, 3.209, 35.057], [6.898, 4.748, 32.7], [4.333, 6.127, 28.303], [4.534, 7.89, 30.445], [6.994, 9.338, 30.448], [6.892, 11.193, 28.318], [4.559, 6.311, 32.77], [4.575, 8.051, 35.039], [6.875, 9.801, 35.12], [6.905, 11.166, 32.633]]}, "run_times": ["r²SCAN+rVV10 relaxation of a strained layer in VASP, 2 runs (32 atoms): 1,963 to 4,760 s each on 16 vCPUs (AMD EPYC).", "r²SCAN and HSE06 levels of a strained layer in VASP, 2 runs (32 atoms): 2,518 to 4,745 s each on 16 vCPUs (AMD EPYC, Intel Xeon).", "r²SCAN levels of a strained layer, without and with spin–orbit coupling, in VASP, 2 runs (32 atoms): 1,533 to 1,579 s each on 16 vCPUs (AMD EPYC).", "r²SCAN relaxation of the superlattice in VASP (128 atoms): 4,168 s on 60 vCPUs (Intel Xeon)."]}